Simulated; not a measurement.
{"formula": "CsCmPo2", "space_group": "R-3m", "property": "relaxed structure and formation energy", "method": {"name": "r²SCAN+rVV10", "program": "dft", "known_error": "On compounds of Pa to Cm in our tests, with or without rVV10, it missed over 50 measured formation enthalpies by 0.07 to 0.08 eV per atom and 147 volumes by 2.2% on average."}, "notes": ["DFT took every step of the relaxation. No distortion of lower symmetry was looked for, except any that an order of spins or orbitals brings, so the crystal may be unstable against one.", "The values with spin–orbit coupling rest on a further run, with no atom moved and the spins started along c. All the others leave it out. With Pa to Cm we haven't tested the coupling's effect on the formation energy against measurement, and it can differ much between functionals and between programs.", "The hull is built from a list of measured and predicted phases of these elements, in the same method. Most of those were relaxed by a learned potential and then loosely by DFT, which in a few left the potential's cell as it was.", "In our tests the cohesive energies of Th to Cm missed by up to 1 eV per atom.", "Without spin–orbit coupling, which lowers free atoms of Tl, Pb, Bi and Po, the cohesive energy is too high.", "The density takes Po's mass number as 209.", "The density takes Cm's mass number as 247.", "Nearly all the compounds of Cm and Po from which the hull is built are copies of like elements' compounds, so a missing competing phase is likelier than usual.", "Its gap is called direct or indirect in the zone of the magnetic cell, which is twice as large as the crystal's primitive cell and folds its bands.", "Its two gaps alone don't show whether spin–orbit coupling has inverted the bands.", "Without spin–orbit coupling, the gap in r²SCAN+rVV10 of a compound of Pb, Bi or Po can be far wider than the real one, as it is in PbTe and Bi₂Te₃.", "With spin–orbit coupling a gap in r²SCAN+rVV10 is usually too narrow, unless the bands are inverted, so it needn't be nearer the real one than the gap without.", "r²SCAN+rVV10 can choose the wrong magnetic order, or give one to a crystal that really has none."], "caution": "Some of these results are doubtful; see the notes after them.", "values": {"formation_energy_eV_per_atom": -1.315, "energy_above_hull_meV_per_atom": 0, "cohesive_energy_eV_per_atom": 3.77, "band_gap_eV": 1.46, "gap_is_direct": false, "least_direct_gap_eV": 1.56, "density_g_per_cm3": 7.74, "volume_Å3_per_atom": 42.82, "magnetic_order": "antiferromagnetic", "kind_of_order_is_decided_in_this_method": true, "net_moment_μB_per_formula_unit": 0.0, "formation_energy_with_spin_orbit_eV_per_atom": -1.212, "band_gap_with_spin_orbit_eV": 0.8, "dimensions_of_bonding": 3, "is_polar": false, "nearest_neighbours_Å": {"Cm–Po": 3.23, "Cs–Po": 3.85}, "neighbours": {"Cs": "6 Po at 3.85 Å and 6 Cs at 4.68 Å", "Cm": "6 Po at 3.23 Å [octahedron]", "Po": "3 Cm at 3.23 Å and 3 Cs at 3.85 Å"}, "lowest_mixture_of_other_formulas": [{"formula": "Cs3Cm7Po12", "space_group": "Pmn2_1", "share_of_atoms": 0.786, "formation_energy_eV_per_atom": -1.269, "structure_is_by_analogy": true}, {"formula": "Cs2Po", "space_group": "P6_3/mmc", "share_of_atoms": 0.214, "formation_energy_eV_per_atom": -1.135, "structure_is_by_analogy": true}], "energy_above_that_mixture_meV_per_atom": -75}, "structure": {"cell": {"a": 4.678, "c": 27.12}, "sites": [["Cs", "3a", 0, 0, 0], ["Cm", "3b", 0, 0, 0.5], ["Po", "6c", 0, 0, 0.2323]], "relaxed_in": "r²SCAN+rVV10", "before_relaxation": {"source": "a guess, made by putting other elements into another crystal's structure, with its cell estimated from like compounds, by learned potentials and a fit to DFT's volumes", "space_group": "R-3m", "cell": {"a": 4.703, "c": 26.86}, "sites": [["Cs", "3a", 0, 0, 0], ["Cm", "3b", 0, 0, 0.5], ["Po", "6c", 0, 0, 0.2317]]}}, "notes_on_the_results": {"notes": ["The formation energy is relative to bcc Cs, antiferromagnetic distorted double hcp Cm and simple cubic Po.", "Another structure of this formula, one built by analogy with a form of CsNdS₂, in space group P6_3/mmc, lies 1 meV per atom below the crystal, which counts as a tie, and has nearly the same volume.", "The relaxed crystal is itself among the listed phases, one built by analogy with a form of CsNdTe₂.", "Polonium and curium have no stable isotopes, so this crystal is radioactive."]}, "run_times": {"relaxation_and_ground_state": ["r²SCAN+rVV10 single point, 8 runs (spin-polarised): from 9 s (4 atoms, 49 k-points, light settings) to 34 s (8 atoms, 64 k-points, light settings) on 4 vCPUs (AMD EPYC), summing to 2.8 min.", "r²SCAN+rVV10 relaxation (4 atoms, 50 k-points, spin-polarised, 13 steps): 2.4 min on 4 vCPUs (Intel Xeon).", "r²SCAN+rVV10 relaxation, 2 runs (spin-polarised): 34 s (4 atoms, 256 k-points, 8 steps) and 2.1 min (8 atoms, 128 k-points, 6 steps) on 16 vCPUs.", "r²SCAN+rVV10 single point with band energies, 2 runs (8 atoms, 128 k-points, spin-polarised): 19 s (bands at 10 k-points) and 46 s (bands at 85 k-points) on 16 vCPUs.", "r²SCAN+rVV10 single point with band energies (8 atoms, 25 k-points, bands at 11 k-points, spin-polarised): 38 s on 4 vCPUs (AMD EPYC).", "r²SCAN+rVV10+SOC single point with band energies, 2 runs (8 atoms, 25 k-points): 2.0 min (bands at 11 k-points) and 11 min (with a search for the band edges over many further k-points) on 16 vCPUs (Intel Xeon).", "Together these used 4.9 vCPU-hours."]}}